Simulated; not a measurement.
{"formula": "NaYP2S6", "space_group": "P-1", "property": "spin–orbit splittings at the band edges", "method": {"name": "r²SCAN with spin–orbit coupling", "program": "dft", "known_error": "In our tests on 11 semiconductors with no atom heavier than tellurium, r²SCAN's split-off energies were typically 5% under the measured ones (in Carrier and Wei, arXiv:cond-mat/0403409), while its gaps are usually too narrow, and its spin splittings have had only one test against measurement (Sakano et al., arXiv:1205.3005)."}, "notes": ["The bands, and so the gap, were made self-consistent with spin–orbit coupling, with no atom moved.", "The crystal has an inversion, which with time reversal keeps every level twofold, so no band's spins are split.", "Coordinates of k are in the reciprocal axes of the conventional cell.", "The remaining notes are on the crystal's structure and ground state.", "The gap in r²SCAN is typically 20 to 30% too narrow, by our tests."], "structure": {"cell": {"a": 6.937, "b": 7.16, "c": 9.172, "alpha": 87.09, "beta": 87.99, "gamma": 87.8}, "sites": [["Na", "2i", 0.0307, 0.1019, 0.2228], ["Y", "2i", 0.4781, 0.619, 0.248], ["P", "2i", 0.148, 0.5391, 0.5282], ["P", "2i", 0.4343, 0.8925, 0.9355], ["S", "2i", 0.1479, 0.5343, 0.7488], ["S", "2i", 0.1963, 0.7891, 0.4275], ["S", "2i", 0.2065, 0.8003, 0.0595], ["S", "2i", 0.3325, 0.3367, 0.4508], ["S", "2i", 0.3573, 0.317, 0.0617], ["S", "2i", 0.372, 0.0188, 0.7414]], "relaxed_in": "r²SCAN", "starting_structure": "a calculated one from the Open Quantum Materials Database"}, "values": {"r²SCAN_gap_without_the_coupling_eV": 2.92, "r²SCAN_gap_with_the_coupling_eV": 2.92, "valence_top_at": "Γ", "conduction_bottom_at": "zone-boundary point k = (0.5, 0, 0.5)", "valence_spin_splitting_meV": 0, "valence_spin_splitting_coefficient_α_eV_Å": 0, "conduction_spin_splitting_meV": 0, "conduction_spin_splitting_coefficient_α_eV_Å": 0}, "ground_state": {"method": "r²SCAN", "program": "dft", "energy_above_hull_meV_per_atom": 0, "magnetic_order": "none"}, "notes_on_the_results": {"notes": ["Without the coupling, neither edge is a threefold level that lies clear of the other bands, so no split-off energy is given."]}, "run_times": {"this_property": ["r²SCAN+SOC single point with band energies (20 atoms, 24 k-points, with a search for the band edges over many further k-points): 16 s on 16 vCPUs (AMD EPYC)."]}}